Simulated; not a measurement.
{"formula": "ScSi", "space_group": "Cmcm", "property": "core-level binding energy in X-ray photoemission", "of": {"line": "Sc 2p3/2"}, "method": {"name": "HSE06 without the valence electrons' spin–orbit coupling, with a core electron lifted to the Fermi level on one atom in a supercell of 48 atoms, and the valence electrons relaxed (ΔSCF)", "program": "dft", "known_error": "In our tests without moments, this calculation in HSE06 missed 25 measured lines of B to Ti by 0.45 eV on average, mostly on the low side."}, "notes": ["The energies are the calculation's own, with no measured line to set their scale. In the supercell, the DFT code's search for a lower state of the electrons was off. Satellites, vibrations and surfaces are left out."], "values": {"binding_energy_from_the_fermi_level_eV": 398.1, "counted_from": "the Fermi level"}, "structure": {"cell": {"a": 3.992, "b": 9.892, "c": 3.663}, "sites": [["Sc", "4c", 0, 0.139, 0.25], ["Si", "4c", 0, 0.4193, 0.25]], "relaxed_in": "r²SCAN", "starting_structure": "a calculated one from the Materials Project"}, "ground_state": {"method": "r²SCAN", "program": "dft", "energy_above_hull_meV_per_atom": 0, "magnetic_order": "none"}, "notes_on_the_results": {"notes": ["The same calculation in plain r²SCAN gives 400.55 eV. Part of that difference is the core's own, and alike in all of the element's crystals."]}, "run_times": {"this_property": ["HSE06 single point (4 atoms, 384 k-points): 43 s on 16 vCPUs (AMD EPYC).", "HSE06 ΔSCF core-level binding energy from a ground state and a spin-polarised core-hole run (48 atoms, 32 k-points): 48 min on 32 vCPUs (Intel Xeon).", "r²SCAN single point (4 atoms, 384 k-points): 6 s on 4 vCPUs (AMD EPYC).", "r²SCAN ΔSCF core-level binding energy from a ground state and a spin-polarised core-hole run (48 atoms, 32 k-points): 2.8 min on 16 vCPUs (Intel Xeon).", "Together these used 26 vCPU-hours."]}}